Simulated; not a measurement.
{"formula": "MnPt9Al2", "space_group": "P4/mmm", "property": "magnetic moments under pressure", "method": {"name": "r²SCAN, from cells of slightly less and more volume with the shape and atoms relaxed, at 0 K", "program": "dft", "known_error": "In our tests of r²SCAN on three strongly magnetic metals, the net moment's fall with pressure was within 12% of the measured one in two of them, but three times too small in YFe₂, and in 29 crystals whose d ln m/d ln V was 1 or more, another meta-GGA found no magnetic order in half, and typically differed by a factor of two in the rest."}, "notes": ["The values leave out spin–orbit coupling.", "The remaining notes are on the crystal's structure and ground state.", "r²SCAN can give a metal moments that are too large, or that the real one lacks, and can choose the wrong order."], "caution": "The crystal's structure or ground state is in some doubt; see the notes after the results.", "values": {"log_moment_slope_with_log_volume": 0.54, "hydrostatic_bulk_modulus_GPa": 239}, "structure": {"cell": {"a": 3.899, "c": 11.682}, "sites": [["Mn", "1a", 0, 0, 0], ["Pt", "1c", 0.5, 0.5, 0], ["Pt", "2e", 0, 0.5, 0.5], ["Pt", "2h", 0.5, 0.5, 0.3348], ["Pt", "4i", 0, 0.5, 0.169], ["Al", "2g", 0, 0, 0.3328]], "relaxed_in": "r²SCAN", "starting_structure": "a calculated one from the Alexandria database"}, "ground_state": {"method": "r²SCAN", "program": "dft", "energy_above_hull_meV_per_atom": 18, "magnetic_order": "ferromagnetic", "kind_of_order_is_decided_in_this_method": false}, "notes_on_the_results": {"notes": ["With 2% less and more volume (steps of 0.02 in ln V), and the shape and atoms relaxed, in the same magnetic order, the pressure changes by +5.03 and −4.54 GPa, which is a bulk modulus of 239 GPa. Each 1% of volume changes a by 0.34% and c by 0.33%.", "The integral of the spin density's size, which is 0.44 μB per atom, changes by −1.10% when squeezed and by +1.08% when stretched, so d ln m/d ln V is 0.54. The net moment changes by −0.058 and +0.053 μB per formula unit.", "The remaining notes are on the crystal's structure and ground state.", "The magnetic order is undecided, since the lowest states are too close to rank with confidence."]}, "run_times": {"this_property": ["r²SCAN relaxation in a fixed cell, 7 runs (12 atoms, 486 k-points, spin-polarised): from 24 s (2 steps) to 55 s (4 steps) on 16 vCPUs (Intel Xeon), summing to 4.4 min."]}}